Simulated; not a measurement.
{"material": "amorphous SiO₂/largely crystalline HfO₂ with an oxide layer of 50% Nd and 50% P", "family": "dipole layers between amorphous silica and largely crystalline hafnia", "design": {"dopant": "Nd", "codopant": "P", "share": 50}, "added_cations_1e14_per_cm2": {"Nd": 3.63, "P": 3.63}, "method": "Learned potentials made this structure. NEP89 quenched the two films, and PET-MAD relaxed them, and then, with every mass set to 25 u, melted the middle of the stack at 5000 K, held it at 3200 K for 4.5 ps, cooled it to 1400 K in 9 ps and then to 100 K, and relaxed it. r²SCAN in our DFT code at 500 eV (PAW, Γ point, dipole correction) then relaxed it for up to 12 steps, towards 0.12 eV/Å. Atoms tagged 0 stayed where the potentials put them, and those tagged 2 moved as one body. The undoped stacks' and crystalline oxides' values were calculated beforehand in our DFT code, with the same PAW files. A threshold shift is the vacuum step of a blank, which is the same stack with a layer of HfO₂, less this stack's. The learned potential is poor for open 4f shells, so it melted La in place of Nd, and only the DFT relaxation tells the two apart. There Nd is trivalent, with its 4f electrons held in the core, so their levels are left out of the gap. In trials with P alone, no chain of bonds joined the silica to the hafnia in 3 of 16 cells. The shift of such a cell is that of two separate faces with the oxide between them, and not of a bonded gate stack.", "check_against_measurements": "This method missed its check: for six elements, differences between mean shifts were 0.32 V off, where 0.25 was allowed and predicting no change gives 0.44. That supports a large change's direction, and not its size. The other quantities are unchecked. No measured shift was compared for Nd. No measured shift was compared for P.", "limits": "There is no silicon channel, gate metal or fixed charge, and the layer was put at the interface by hand. The potentials have no explicit long-range electrostatics. PET-MAD's energies favour large dipoles more than r²SCAN's do, so it probably exaggerates differences between layers. The slab's free faces can set its gap. The melt's height is fixed by an assumed volume for each oxide, which the added thickness mostly repeats.", "note": "This is one small glass. Its step scatters from glass to glass by 0.6 to 1.2 V, depending on the layer, so only the mean of many is a prediction. A state's shares are as our DFT code divides it among the atoms, and another division would give other shares.", "caution": "Some of these results are doubtful; see the notes after them.", "zero_of_the_shifts": "The blank only adds HfO₂ to HfO₂, which should shift nothing, yet its vacuum step lies 0.26 ± 0.05 V from that of the stack with no layer, for an unknown cause. So the zero of these shifts is unsure by about that much, and those from the blank were mostly more negative than the measured ones.", "threshold_shift_of_all_cells_V": {"mean": -0.519, "standard_error": 0.081, "cells": 128, "mean_from_the_stack_with_no_layer": -0.254}, "r2SCAN": {"vacuum_step_hafnia_less_silica_eV": -0.556, "slab_gap_eV": 4.211, "highest_filled_state_shares": {"Si": 0.0, "O": 0.95, "Hf": 0.04, "P": 0.0, "Nd": 0.0}, "lowest_empty_state_shares": {"Si": 0.28, "O": 0.62, "Hf": 0.03, "P": 0.01, "Nd": 0.07}, "threshold_shift_V": -1.285, "largest_force_left_eV_per_angstrom": 0.257, "dopants": {"Nd": {"effective_coordination_number": 5.07, "oxygen_bond_angstrom": 2.366, "share_of_its_oxygens_on_Si": 0.35, "share_of_its_oxygens_on_Hf": 0.29}, "P": {"effective_coordination_number": 3.93, "oxygen_bond_angstrom": 1.542, "share_of_its_oxygens_on_Si": 0.0, "share_of_its_oxygens_on_Hf": 0.53}}, "Si_O_Si_bridges": 45, "oxygens_on_one_Si": 5, "O_O_bonds": 0}, "structure_from_the_learned_potentials": {"cell_angstrom": [10.5, 10.5, 30.0], "elements": "Si O O O O Si Si O O O Si O Si O O Si Si O Si Si O O O O O O O Si O O Si O O O O O O O Si O Si Si O O Si O Si O O O O Si O O O O Si O O O Si O O Si O O Si O O Si Si Si O O O O Hf O O Hf Hf O O O O O Hf O O O O O Hf O O O Hf O O O O O O Hf O O Hf Hf Hf O O O O O Hf O O Hf Hf Hf O O Hf O O Hf O O O O Hf Hf O O Hf O Hf O Hf Hf O Hf Hf O P O O O O P O O O O O O Nd O Nd O Nd P O O O Nd O P", "tags": "111110100100100011010101010011010011110010011010100100100001111001011011112111211211121112121122212211112122121221111112222221212122112222122222111111111111111111111111", "positions_angstrom": [[9.414, 3.133, 12.355], [6.137, 7.06, 11.406], [1.306, 5.379, 12.686], [8.112, 8.246, 12.859], [1.661, 4.995, 10.219], [1.683, 9.349, 5.933], [9.149, 6.913, 9.64], [3.358, 4.165, 8.528], [4.925, 0.256, 5.69], [8.235, 8.145, 10.245], [9.61, 0.079, 6.117], [5.833, 0.377, 8.157], [3.134, 1.703, 11.414], [0.012, 7.313, 8.809], [5.95, 8.423, 5.361], [5.747, 9.278, 8.427], [8.243, 1.907, 10.05], [2.928, 3.251, 11.994], [7.364, 8.308, 6.205], [6.079, 0.774, 11.874], [2.105, 6.207, 7.776], [9.544, 0.949, 10.475], [8.967, 1.576, 5.939], [9.395, 1.881, 13.322], [4.511, 8.769, 7.482], [5.157, 8.731, 9.846], [7.072, 8.589, 7.788], [4.584, 9.181, 5.887], [10.446, 9.512, 12.062], [1.713, 0.904, 11.848], [1.116, 0.447, 8.238], [4.426, 0.929, 11.944], [8.209, 4.13, 6.629], [3.106, 8.949, 5.21], [10.275, 7.191, 13.437], [2.132, 8.544, 13.892], [6.8, 1.294, 10.492], [6.422, 9.678, 11.816], [8.014, 2.541, 6.861], [8.266, 6.064, 8.529], [7.21, 8.301, 11.525], [0.682, 6.831, 7.404], [0.907, 7.991, 6.326], [9.663, 9.613, 14.53], [4.69, 7.413, 10.722], [1.533, 2.036, 8.223], [9.621, 8.662, 13.25], [8.243, 2.182, 8.433], [9.324, 4.624, 13.09], [2.145, 10.183, 7.245], [6.48, 2.259, 6.453], [0.376, 0.197, 11.025], [10.131, 0.107, 7.674], [10.202, 5.732, 6.748], [6.616, 1.464, 13.186], [7.892, 6.78, 6.036], [8.597, 5.654, 6.98], [3.987, 2.076, 7.263], [8.492, 9.428, 5.797], [9.691, 6.172, 11.007], [1.638, 4.179, 11.61], [3.886, 6.385, 9.77], [8.423, 3.183, 11.042], [5.31, 1.259, 6.894], [0.48, 10.253, 5.239], [3.414, 1.85, 9.85], [3.064, 2.584, 8.461], [1.182, 10.25, 9.7], [3.698, 7.576, 12.027], [2.675, 5.5, 9.096], [3.077, 7.381, 13.499], [10.187, 5.874, 12.532], [9.013, 2.105, 16.325], [7.551, 4.669, 17.173], [1.987, 9.362, 22.977], [0.313, 3.545, 17.357], [7.246, 9.582, 19.656], [0.351, 2.771, 20.904], [8.986, 9.362, 22.975], [3.974, 9.799, 19.152], [1.953, 6.849, 20.726], [3.738, 9.036, 24.789], [5.296, 5.678, 19.066], [2.099, 2.933, 19.128], [0.144, 0.293, 21.04], [1.983, 1.39, 22.775], [0.464, 4.168, 19.413], [0.144, 5.526, 21.09], [2.125, 5.519, 19.248], [5.486, 4.111, 22.975], [7.212, 2.83, 20.942], [8.987, 4.114, 22.978], [5.483, 6.945, 20.632], [5.7, 0.382, 19.237], [3.736, 1.343, 24.729], [0.235, 6.595, 24.74], [3.738, 10.475, 23.259], [7.274, 8.048, 21.019], [7.237, 6.594, 24.735], [1.988, 4.114, 22.974], [0.388, 8.104, 20.525], [7.252, 0.302, 21.236], [3.841, 0.238, 21.069], [5.507, 1.737, 20.714], [0.239, 3.784, 24.788], [8.905, 8.552, 19.135], [5.486, 7.89, 24.365], [0.236, 10.477, 23.26], [7.125, 4.285, 19.398], [7.235, 3.784, 24.79], [8.783, 0.536, 19.186], [0.236, 9.038, 24.788], [8.984, 1.39, 22.778], [3.743, 2.768, 20.955], [3.746, 4.187, 19.418], [2.017, 10.385, 19.338], [3.943, 9.108, 16.994], [8.995, 1.837, 20.718], [9.049, 7.009, 20.516], [8.986, 7.89, 24.366], [8.988, 6.642, 22.781], [3.738, 6.594, 24.737], [5.486, 2.639, 24.365], [5.484, 1.389, 22.779], [0.236, 1.344, 24.732], [2.039, 1.522, 20.645], [7.235, 9.035, 24.79], [5.5, 3.129, 19.12], [5.484, 6.637, 22.782], [0.331, 0.91, 17.582], [8.986, 2.639, 24.364], [1.986, 7.891, 24.369], [9.004, 3.524, 19.364], [7.178, 5.504, 21.065], [0.237, 5.229, 23.266], [5.487, 9.361, 22.973], [3.737, 5.228, 23.264], [7.237, 1.343, 24.736], [0.022, 9.846, 19.147], [7.237, 5.226, 23.263], [1.985, 6.642, 22.784], [1.987, 2.639, 24.361], [7.238, 10.477, 23.262], [3.736, 3.785, 24.789], [10.465, 2.143, 16.759], [9.124, 6.767, 16.629], [0.384, 3.206, 11.596], [7.831, 6.324, 18.827], [0.47, 8.361, 17.573], [4.307, 0.069, 16.413], [3.517, 8.008, 20.245], [3.811, 5.532, 21.157], [3.633, 4.609, 17.22], [5.797, 0.114, 16.073], [3.854, 0.908, 17.602], [0.936, 2.168, 15.512], [1.363, 0.171, 14.33], [1.057, 6.236, 16.44], [7.816, 0.775, 14.906], [6.722, 7.0, 16.595], [2.133, 4.321, 15.747], [7.782, 6.161, 17.274], [10.291, 6.152, 18.658], [3.463, 0.36, 15.165], [5.627, 8.374, 19.072], [4.505, 6.798, 17.08], [3.557, 6.3, 14.533], [0.062, 6.918, 17.354]]}, "structure_after_r2SCAN": {"cell_angstrom": [10.5, 10.5, 30.0], "elements": "Si O O O O Si Si O O O Si O Si O O Si Si O Si Si O O O O O O O Si O O Si O O O O O O O Si O Si Si O O Si O Si O O O O Si O O O O Si O O O Si O O Si O O Si O O Si Si Si O O O O Hf O O Hf Hf O O O O O Hf O O O O O Hf O O O Hf O O O O O O Hf O O Hf Hf Hf O O O O O Hf O O Hf Hf Hf O O Hf O O Hf O O O O Hf Hf O O Hf O Hf O Hf Hf O Hf Hf O P O O O O P O O O O O O Nd O Nd O Nd P O O O Nd O P", "tags": "111110100100100011010101010011010011110010011010100100100001111001011011112111211211121112121122212211112122121221111112222221212122112222122222111111111111111111111111", "positions_angstrom": [[9.473, 3.171, 12.286], [6.01, 7.109, 11.486], [1.324, 5.36, 12.724], [8.164, 8.138, 12.833], [1.696, 5.04, 10.254], [1.683, 9.349, 5.933], [9.144, 6.916, 9.648], [3.358, 4.165, 8.528], [4.925, 0.256, 5.69], [8.152, 8.085, 10.243], [9.61, 0.079, 6.117], [5.833, 0.377, 8.157], [3.156, 1.698, 11.433], [0.012, 7.313, 8.809], [5.95, 8.423, 5.361], [5.747, 9.278, 8.427], [8.281, 1.879, 10.038], [2.952, 3.255, 11.999], [7.364, 8.308, 6.205], [6.13, 0.779, 11.843], [2.105, 6.207, 7.776], [9.619, 0.983, 10.411], [8.967, 1.576, 5.939], [9.553, 1.877, 13.217], [4.511, 8.769, 7.482], [5.197, 8.791, 9.848], [7.072, 8.589, 7.788], [4.584, 9.181, 5.887], [10.377, 9.477, 11.91], [1.712, 0.933, 11.844], [1.116, 0.447, 8.238], [4.485, 0.934, 11.899], [8.209, 4.13, 6.629], [3.106, 8.949, 5.21], [10.376, 7.265, 13.395], [2.03, 9.118, 13.724], [6.864, 1.203, 10.437], [6.467, 9.682, 11.898], [8.014, 2.541, 6.861], [8.266, 6.064, 8.529], [7.184, 8.27, 11.57], [0.682, 6.831, 7.404], [0.907, 7.991, 6.326], [9.589, 9.805, 14.361], [4.635, 7.512, 10.693], [1.533, 2.036, 8.223], [9.639, 8.718, 13.186], [8.243, 2.182, 8.433], [9.339, 4.647, 13.036], [2.145, 10.183, 7.245], [6.48, 2.259, 6.453], [0.417, 0.201, 11.008], [10.131, 0.107, 7.674], [10.202, 5.732, 6.748], [6.742, 1.597, 13.043], [7.892, 6.78, 6.036], [8.597, 5.654, 6.98], [3.987, 2.076, 7.263], [8.492, 9.428, 5.797], [9.735, 6.198, 10.998], [1.67, 4.188, 11.626], [3.875, 6.421, 9.776], [8.427, 3.167, 11.021], [5.31, 1.259, 6.894], [0.48, 10.253, 5.239], [3.413, 1.868, 9.858], [3.064, 2.584, 8.461], [1.232, 10.246, 9.686], [3.54, 7.999, 11.812], [2.675, 5.5, 9.096], [3.055, 8.045, 13.331], [10.22, 5.915, 12.53], [9.107, 2.825, 15.82], [7.733, 5.644, 16.716], [2.268, 10.454, 22.487], [0.461, 4.262, 16.88], [7.52, 10.623, 19.183], [0.623, 3.822, 20.419], [9.266, 10.454, 22.486], [4.238, 10.8, 18.694], [2.234, 7.865, 20.238], [4.018, 10.128, 24.3], [5.549, 6.708, 18.585], [2.349, 3.944, 18.608], [0.42, 1.336, 20.546], [2.263, 2.482, 22.286], [0.715, 5.177, 18.92], [0.421, 6.574, 20.601], [2.377, 6.539, 18.76], [5.767, 5.203, 22.486], [7.473, 3.889, 20.455], [9.268, 5.206, 22.489], [5.746, 7.998, 20.138], [5.965, 1.42, 18.751], [4.016, 2.435, 24.24], [0.516, 7.688, 24.25], [4.019, 11.567, 22.769], [7.552, 9.108, 20.531], [7.517, 7.686, 24.245], [2.268, 5.206, 22.484], [0.684, 9.139, 19.97], [7.552, 1.379, 20.733], [4.1, 1.283, 20.571], [5.775, 2.783, 20.22], [0.52, 4.876, 24.299], [9.164, 9.58, 18.625], [5.767, 8.982, 23.876], [0.516, 11.569, 22.77], [7.375, 5.32, 18.915], [7.516, 4.876, 24.301], [9.116, 1.582, 18.686], [0.516, 10.13, 24.299], [9.265, 2.482, 22.289], [3.997, 3.803, 20.456], [4.005, 5.211, 18.921], [2.268, 11.455, 18.815], [3.828, 9.794, 16.669], [9.259, 2.89, 20.233], [9.302, 8.033, 20.014], [9.266, 8.982, 23.876], [9.268, 7.734, 22.292], [4.018, 7.686, 24.248], [5.766, 3.731, 23.875], [5.764, 2.481, 22.289], [0.516, 2.436, 24.242], [2.304, 2.563, 20.156], [7.515, 10.128, 24.3], [5.762, 4.152, 18.635], [5.765, 7.729, 22.292], [0.531, 1.579, 16.755], [9.267, 3.731, 23.875], [2.266, 8.983, 23.88], [9.261, 4.59, 18.906], [7.472, 6.578, 20.562], [0.517, 6.321, 22.777], [5.768, 10.453, 22.484], [4.018, 6.32, 22.774], [7.518, 2.435, 24.246], [0.307, 10.832, 18.672], [7.518, 6.318, 22.774], [2.266, 7.734, 22.295], [2.267, 3.731, 23.872], [7.518, 11.569, 22.772], [4.017, 4.877, 24.3], [10.582, 2.954, 16.131], [9.373, 7.625, 16.12], [0.403, 3.251, 11.486], [8.062, 7.362, 18.311], [0.681, 9.296, 16.943], [4.327, 0.61, 15.886], [3.793, 9.045, 19.796], [4.08, 6.592, 20.668], [3.911, 5.523, 16.799], [5.786, 0.365, 15.498], [4.161, 1.65, 16.988], [1.027, 3.059, 14.877], [1.146, 0.629, 14.477], [1.286, 7.031, 16.032], [7.918, 1.056, 14.781], [6.977, 7.976, 16.054], [2.305, 5.105, 15.396], [8.003, 7.132, 16.77], [10.52, 7.165, 18.203], [3.4, 0.883, 14.711], [5.904, 9.418, 18.59], [4.783, 7.654, 16.576], [3.68, 7.021, 14.345], [0.299, 7.828, 16.846]]}, "notes_on_the_results": {"known_limit": "Where our DFT code holds a lanthanide's 4f shell in the core, it uses pslibrary's PAW files with an added f projector. That projector was set by agreement with VASP, so a repeat in VASP isn't wholly independent. "}, "run_times": ["melt and quench of 2 cells with the learned potential PET-MAD, 64 runs (168 atoms): 2,090 to 5,038 s each on 4 vCPUs (AMD EPYC, Intel Xeon).", "r²SCAN relaxation in our DFT code, 128 runs (168 atoms): 156 to 801 s each on 16 vCPUs (AMD EPYC, Intel Xeon).", "HSE06 single point in our DFT code, 4 runs (168 atoms): 459 to 855 s each on 16 vCPUs (AMD EPYC, Intel Xeon)."]}